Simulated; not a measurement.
{"formula": "AgVO3·H2O", "space_group": "Pnma", "property": "point defect", "of": {"defect": "Si on V's site"}, "method": {"name": "HSE06 supercell at one k-point, with the atoms held where r²SCAN+rVV10 left them after a search in PBEsol, and corrected for its size", "program": "VASP 6.6.1, with our DFT code for the band gap and the permittivities, and pydefect 0.10.1 for the correction", "known_error": "Only two deep acceptors' levels were checked, which were 0.06 and 0.13 eV deeper than measured; it binds localised holes less deeply than our study in r²SCAN, by up to 2 eV in the widest gaps."}, "notes": ["Only the nearest neighbours are listed, so longer bonds may be left out.", "In such a compound of V, HSE06's gap may be too wide as well as too narrow, and the levels' depths err with it.", "The remaining notes are on the crystal's structure and ground state.", "r²SCAN+rVV10 puts Cu's and Ag's filled d levels too high, so such a compound's gap is typically 0.8 to 1.5 eV too narrow, and can close."], "caution": "Some of these results are doubtful; see the notes after them.", "values": {"host_band_gap_eV": 3.33, "stable_charges": [0, -1], "further_charges_may_be_stable": true, "transition_levels": [{"charges": "0/-1", "above_valence_band_eV": 0.94, "below_conduction_band_eV": 2.4}]}, "structure": {"cell": {"a": 6.565, "b": 3.69, "c": 15.382}, "sites": [["Ag", "4c", 0.0861, 0.25, 0.0941], ["V", "4c", 0.3804, 0.25, 0.9387], ["O", "4c", 0.0842, 0.25, 0.4685], ["O", "4c", 0.1243, 0.25, 0.9453], ["O", "4c", 0.1995, 0.25, 0.2282], ["O", "4c", 0.4513, 0.25, 0.8372], ["H", "8d", 0.1427, 0.0449, 0.2608]], "relaxed_in": "r²SCAN+rVV10", "starting_structure": "a measured one from the Crystallography Open Database"}, "ground_state": {"method": "r²SCAN+rVV10", "program": "our DFT code", "energy_above_hull_meV_per_atom": 57, "magnetic_order": "none"}, "notes_on_the_results": {"notes": ["Charges from +1 to −1 were calculated, in a supercell of 128 atoms whose images lie 9.9 Å apart. There, at one mean-value k-point, away from Γ, VASP relaxed nine defect structures with PBEsol, and then, with r²SCAN+rVV10, the best at each charge that the defect held. A relaxation stops, often at its first step in the second functional, once it is predicted to gain under 4 meV more in the first or 8 meV in the second, and that gain is counted. One that runs out of steps may have up to 50 meV left. The size correction (after Kumagai and Oba) uses a static permittivity taken as 6.3 to 14.6 by axis. In our DFT code's perturbation theory with r²SCAN a polar vibration is too near zero in frequency to fix the permittivity, and that vibration is taken as real and very soft.", "VASP then ran HSE06 on three of the defect's structures and on the perfect cell, with the atoms held. Those are the states that were stable in r²SCAN or might become so, and the hybrid hasn't tested any other charge. The valence-band top is the perfect cell's highest level, moved by r²SCAN's step from its k-point to the true top, and the gap of 3.3 eV is HSE06's by our DFT code.", "As the Fermi level rises through the gap, the defect's charge goes from 0 to −1. (0/−1) lies 0.94 eV above the valence-band top and 2.40 eV below the conduction-band bottom. No positive state was found to be stable in the gap (but no starting structure put a second hole into the first one's distortion).", "Counting from the valence-band top, the study from r²SCAN+rVV10's energies, in the same gap, has (0/−1) at 1.34 eV. That study's energy at a charge of 0 isn't plain r²SCAN's, whose self-interaction tends to spread a carrier. The trapped hole's energy is taken from its orbital, as calculated in the same structure without that carrier.", "At a charge of −1, it has 5 O at 1.59 to 1.89 Å, where V had 5 O at 1.63 to 1.96 Å. At a charge of 0, with one unpaired electron and 67% of the atoms' spin on one Ag and one O, it has 5 O at 1.58 to 1.90 Å, where V had 5 O at 1.63 to 1.96 Å, and lies 0.3 Å off the site.", "At a charge of 0, HSE06 leaves a force of 1.2 eV/Å, net of any in the perfect cell, on an atom, so that state might gain up to some tenths of an eV by relaxing. With self-interaction taken out, the study in r²SCAN traps a hole 1.34 eV from the valence-band top, at a charge of 0. Methods can differ by half an eV or more on such a carrier, even on one structure.", "The remaining notes are on the crystal's structure and ground state.", "The crystal's relaxation moved far from the starting structure.", "Its volume ends 9% smaller and its cell's a ends 8% shorter than in the measured structure from which it began. The calculation leaves out thermal and zero-point expansion."]}, "run_times": {"this_property": ["Our DFT code, r²SCAN single point (32 atoms, 24 k-points): 12 s on 4 vCPUs (AMD EPYC).", "Our DFT code, r²SCAN single point (32 atoms, 108 k-points): 17 s on 16 vCPUs (AMD EPYC).", "Our DFT code, r²SCAN single point with band energies, 3 runs (32 atoms, 24 k-points): from 10 s (bands at 25 k-points) to 14 s (bands at 36 k-points) on 16 vCPUs (AMD EPYC), summing to 38 s.", "Our DFT code, HSE06 single point with band energies (32 atoms, 24 k-points, bands at 3 k-points): 2.7 min on 16 vCPUs (AMD EPYC).", "Our DFT code, r²SCAN single point with band energies (32 atoms, 64 k-points, bands at 4 k-points): 9 s on 16 vCPUs (AMD EPYC).", "Our DFT code, r²SCAN DFPT Γ-point phonons, permittivity and Born charges with their ground state (32 atoms, 40 k-points, further k-points of its own for the field's response): 76 s on 16 vCPUs (AMD EPYC).", "pydefect, finite-size charge corrections, 17 runs: 2 to 10 s each on 4 vCPUs (AMD EPYC), summing to 73 s.", "Its runs, timed or not, include those on the perfect crystal, and the semilocal search for the defect's structures."]}}